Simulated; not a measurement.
{"step": "SiFI* → SiF* + I*", "face": "Mo₃Si(110)", "about": "Part of a network of reactions for the thermal atomic layer deposition of Mo3Si on itself. The slab was cut from the crystal at rev-vdW-DF2's lattice (a = 4.891 Å), and is 6.7 Å thick, with its lowest 44% of atoms held and Si outermost. In rev-vdW-DF2 it had the lowest surface energy of 15 endings of 5 low-index faces that aren't polar, each in its smallest cell, at chemical potentials midway between those of the film's equilibria with its two neighbouring solids. In rev-vdW-DF2's tests of this slab with Cl, CO and an adatom, a finer k-mesh than the energies' moved an energy of adsorption by up to 0.008 eV (0.5%), a wider cell (where the site was the same) by 0.005 eV (0.3%), and more held layers by 0.05 eV (3.1%), where the percentages are of those energies' mean size.", "method": "Plane-wave PAW DFT in our DFT code. rev-vdW-DF2 made the structures and vibrations, from starts that learned potentials proposed, and r²SCAN+rVV10, optB88-vdW and RPBE are single points on those structures. optB88-vdW is close kin to rev-vdW-DF2, so their agreement shows little, and RPBE has no dispersion, so it binds large fragments too weakly. A star marks what is adsorbed. Each fragment is alone in its cell on a clean face, where a film that grows is crowded and rough. Energies are electronic, with no zero-point energy unless they say so. The slab is Mo48Si24, with its lowest 32 atoms held, in a cell of 1.35 nm² by 22.5 Å, with a dipole correction. Its k-mesh is 2×2 shifted for structures and 3×3 shifted for energies, which are extrapolated from a Gaussian smearing of 0.2 eV. Each energy had a search for lower electronic states. rev-vdW-DF2's also tested for a magnet, and the other methods have spin only where it found one. Wavenumbers are with the slab held still, so by the reduced mass the stretch of a bond to one of its atoms is too low, by up to about half where that atom is much the lighter. Reactants and products are each at their lowest found, and apart, from runs that aren't among those timed here. Atoms count as bonded within 1.22 times the sum of their covalent radii plus 0.1 Å, and hollows of different stacking aren't told apart.", "search": "The learned potential PET-MAD began 18 scans and 40 guesses with the bonds half made, and refined the lowest, which it also tried at 24 other places. Another learned potential climbed from 32 copies of the lowest tops. DFT tried 3 of the lowest paths, and a lower one may exist. Moves between sites and conformers are taken to be faster than the step. One calculator jumped between all these structures, which is the likely cause of any warning on its trajectory's energy.", "known_errors": ["Against 15 barriers of small molecules on Ru, Rh, Ir and NiAl, derived from measurements (three are those of functionals that match molecular beams, one of them RPBE), the mean absolute error was 0.41 eV (46% of the mean size) in rev-vdW-DF2, 0.50 (55%) in r²SCAN+rVV10, 0.35 (39%) in optB88-vdW and 0.16 (18%) in RPBE. On average rev-vdW-DF2 put the 7 from the gas 0.56 eV (77%) too low, the 5 splittings on the surface 0.29 eV (31%) too low and the 3 recombinations 0.28 eV (22%) too high. In rev-vdW-DF2, 29 differences between them of over 0.2 eV (0.87 on average) were 58% off, and 86% had the right sign. So rev-vdW-DF2 missed our pass mark (0.2 eV and 25%, with differences under 50% off and 85% right in sign). RPBE met it. Trends between faces are barely tested. No measured case had a halogen, a precursor or a large ligand, or was on Mo or a silicide.", "A random 162 steps were searched again on PET-MAD alone, about three times as hard and from another seed. In rev-vdW-DF2 its top was over 0.1 eV lower (about 14% of a typical barrier) in 24, and that much higher in 11. Only 10 of the lower ones were converged saddles that lead to the products, and those were at most 0.5 eV lower.", "As a test of the program alone, VASP made r²SCAN+rVV10 single points on the same structures for 1099 steps of smaller fragments without spin. Its barriers differed from our DFT code's by a mean 0.004 eV (0.6% of their mean size), and by at most 0.03."], "outcome": "The top is a saddle that was converged on DFT's forces, with a negative curvature along its mode. DFT relaxations from its two sides gave the structures before and after it. Those could stop at 0.05 eV/Å, so either may be a shelf and no true minimum.", "top_above_the_reactants_eV": {"rev-vdW-DF2": 0.19, "r²SCAN+rVV10": 0.22, "optB88-vdW": 0.2, "RPBE": 0.21, "range": "0.03 eV, 15% of their mean size (0.03 eV without RPBE)"}, "reaction_energy_eV": {"rev-vdW-DF2": -0.07, "r²SCAN+rVV10": -0.11, "optB88-vdW": -0.03, "RPBE": -0.08, "range": "0.08 eV, of values near zero (0.08 eV without RPBE)", "signs": "too near zero to tell"}, "rates": {"about": "By transition-state theory, at kT/h over the highest in free energy of the top and the two sides, with no tunnelling, diffusion or count of equivalent paths. Where two fragments meet, a constant is per site, and is to be multiplied by both coverages. The adsorbate's atoms vibrate harmonically on a rigid slab, with imaginary modes and those under 50 cm⁻¹ raised to that, which understates the entropy of what is loosely bound.", "°C": [200, 300, 400], "forward": {"rev-vdW-DF2_zero_point_change_to_the_top_eV": -0.01, "rev-vdW-DF2_prefactor_over_the_top_at_300_°C_per_s": "5.0e+12", "log10_rate_constant_per_s": {"rev-vdW-DF2": [10.9, 11.2, 11.4], "r²SCAN+rVV10": [10.4, 10.9, 11.2], "optB88-vdW": [10.7, 11.1, 11.3], "RPBE": [10.6, 11.0, 11.3], "range": [0.5, 0.3, 0.2], "range_without_RPBE": [0.5, 0.3, 0.2]}}, "backward": {"rev-vdW-DF2_zero_point_change_to_the_top_eV": -0.01, "rev-vdW-DF2_prefactor_over_the_top_at_300_°C_per_s": "4.3e+12", "log10_rate_constant_per_s": {"rev-vdW-DF2": [10.1, 10.5, 10.9], "r²SCAN+rVV10": [9.2, 9.8, 10.3], "optB88-vdW": [10.3, 10.7, 11.0], "RPBE": [9.7, 10.2, 10.6], "range": [1.1, 0.9, 0.7], "range_without_RPBE": [1.1, 0.9, 0.7]}}}, "in_rev-vdW-DF2": {"apart": {"SiFI*": "Si to 1 Mo and 1 Si; I to 1 Mo", "SiF*": "Si to 2 Mo and 2 Si", "I*": "I to 1 Mo and 1 Si"}, "along_the_path": {"before": {"eV_against_the_top_on_the_structures_mesh": -0.19, "parting_Si2–I3_Å": 2.61, "bonded": "Si to 1 Mo and 1 Si; I to 1 Mo"}, "top": {"eV_against_the_top_on_the_structures_mesh": 0.0, "parting_Si2–I3_Å": 2.97, "bonded": "Si to 2 Mo and 2 Si; I to 1 Mo"}, "after": {"eV_against_the_top_on_the_structures_mesh": -0.25, "parting_Si2–I3_Å": 3.61, "bonded": "Si to 2 Mo and 2 Si; I to 1 Mo and 1 Si"}}, "at_the_top": {"bonds_to_the_slab_Å": {"Si2–Mo(s)": [2.41, 2.9], "Si2–Si(s)": [2.44, 2.85], "I3–Mo(s)": [2.92]}, "own_bonds_Å": {"F1–Si2": 1.61, "Si2–I3": 2.97}, "bader_charge_e": -0.37, "bader_charges_e": {"F1": -0.86, "Si2": 0.85, "I3": -0.35}, "work_function_eV": {"clean": 4.7, "with_it": 5.03}, "d_band_centre_of_the_bonded_atoms_when_clean_eV": -0.28, "largest_move_of_a_slab_atom_Å": 0.15, "wavenumbers_cm-1": "120i 43 47 89 103 138 226 255 846", "structure_Å": "F1 0.00 0.00 2.95; Si2 0.54 -0.43 1.49; I3 1.91 -2.91 2.39; Mo(s) -1.48 -0.23 -0.57; Mo(s) 1.70 0.07 -0.56; Si(s) 0.02 -2.25 -0.05; Si(s) 0.02 1.96 0.02; Mo(s) 2.45 -3.05 -0.47"}}, "run_times": ["a search for a fragment's poses with the learned potential PET-MAD (75 atoms): 426 s on 16 vCPUs (Intel Xeon).", "a search for a step's saddles with the learned potential PET-MAD (75 atoms): 847 s on 16 vCPUs (Intel Xeon).", "rev-vdW-DF2 search for a saddle and its ends in our DFT code, with the learned potential PET-MAD choosing the steps (75 atoms): 500 s on 16 vCPUs (AMD EPYC).", "rev-vdW-DF2 relaxation of a slab in our DFT code (72 atoms): 31 s on 16 vCPUs (AMD EPYC).", "rev-vdW-DF2 single point on a slab in our DFT code, with a search for lower electronic states, 3 runs (72 to 75 atoms): 19 to 259 s each on 16 vCPUs (AMD EPYC).", "r²SCAN+rVV10 single point on a slab in our DFT code, with a search for lower electronic states, 2 runs (72 to 75 atoms): 95 to 121 s each on 16 vCPUs (AMD EPYC).", "optB88-vdW single point on a slab in our DFT code, with a search for lower electronic states, 2 runs (72 to 75 atoms): 30 to 66 s each on 16 vCPUs (AMD EPYC).", "RPBE single point on a slab in our DFT code, with a search for lower electronic states, 2 runs (72 to 75 atoms): 38 to 39 s each on 16 vCPUs (AMD EPYC).", "searches for saddles and their ends with a learned potential, and not DFT (75 atoms): 23 s on one shared H100.", "rev-vdW-DF2 force constants of an adsorbate by finite differences in our DFT code (75 atoms): 249 s on 16 vCPUs (AMD EPYC)."]}